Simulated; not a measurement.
{"formula": "Na5TlF8", "space_group": "I-4", "property": "phonon spectrum", "method": {"name": "harmonic phonons by finite displacements in r²SCAN", "program": "The DFT code for the forces and phonopy 4.13 for the dynamical matrices, with our own scripts for the force constants, their interpolation and the sums", "known_error": "In our tests of r²SCAN on insulators without moments, the highest optical frequency at Γ, without any longitudinal shift, was typically 1.3% from the measured one (91 crystals) and the entropy at 298 K 1.2% (62), with nine in ten within about 6 and 4%, but one soft polar mode was 30% too low. Those tests had phonopy's usual interpolation, and not this one, which hasn't been tested against measurement. It's least sure for the softest sound waves, which it can make too stiff or too soft, and so for the displacements, above all in layers, chains or molecules."}, "notes": ["The force constants are from frozen waves at 4 distinct wavevectors, on a superlattice that is at least 11 Å across.", "The LO–TO splitting is from Born charges and ε∞ found by perturbation theory with r²SCAN.", "The optical frequencies at Γ are without the shift of the longitudinal modes.", "The sums over the modes are given whether or not the crystal survives to each temperature, and leave out anharmonicity and thermal expansion.", "An instability between the calculated wavevectors could be missed, as could a weak one to a uniform strain.", "The Debye temperature is that of a Debye spectrum with the same mean frequency, and can lie far from the usual one, which rests on the sound waves.", "Wavevectors q are in the reciprocal axes of the conventional cell.", "The vibrations are calculated without spin–orbit coupling, which can shift them with such heavy atoms.", "The remaining notes are on the crystal's structure and ground state.", "The gap of a halide in r²SCAN is typically 25 to 35% too narrow, by our tests."], "structure": {"cell": {"a": 6.932, "c": 6.892}, "sites": [["Na", "2a", 0, 0, 0], ["Na", "8g", 0.1086, 0.2524, 0.636], ["Tl", "2c", 0, 0.5, 0.25], ["F", "8g", 0.058, 0.3217, 0.9592], ["F", "8g", 0.0612, 0.1941, 0.3166]], "relaxed_in": "r²SCAN", "starting_structure": "a calculated one from the Alexandria database"}, "values": {"has_imaginary_modes": false, "highest_frequency_cm-1": 429, "optical_frequencies_at_gamma_cm-1": [81, 89, 89, 89, 109, 112, 112, 131, 148, 152, 152, 174, 193, 211, 211, 236, 238, 240, 240, 246, 246, 254, 257, 257, 260, 268, 273, 273, 280, 283, 308, 308, 312, 320, 344, 349, 352, 352, 415], "highest_longitudinal_frequency_at_gamma_cm-1": 429, "frequencies_at_zone_boundary_cm-1": {"q = (1/2, 1/2, 0)": [47, 61, 79, 80, 89, 104, 122, 126, 132, 146, 147, 155, 164, 176, 185, 185, 195, 205, 213, 216, 217, 219, 230, 241, 246, 251, 251, 254, 260, 264, 275, 299, 308, 316, 323, 326, 333, 338, 361, 375, 414, 421], "q = (1/2, 0, 1/2)": [57, 67, 71, 81, 97, 104, 111, 122, 131, 148, 156, 161, 169, 171, 178, 185, 190, 194, 196, 206, 217, 221, 230, 236, 245, 255, 258, 263, 269, 280, 286, 292, 312, 314, 324, 329, 340, 345, 356, 368, 405, 420], "q = (0, 0, 1)": [65, 66, 66, 87, 87, 102, 107, 107, 112, 133, 150, 150, 162, 164, 190, 197, 197, 201, 237, 239, 239, 240, 247, 248, 248, 255, 261, 261, 270, 279, 283, 283, 298, 298, 311, 320, 351, 354, 360, 360, 377, 415]}, "dispersion_cm-1": {"(ζ, 0, 0)": {"ζ = 0": [0, 0, 0, 81, 89, 89, 97, 109, 112, 116, 131, 148, 152, 167, 174, 193, 211, 217, 236, 238, 240, 242, 246, 254, 257, 257, 260, 263, 268, 273, 280, 283, 301, 308, 312, 320, 328, 344, 349, 352, 415, 429], "ζ = 1/2*": [39, 49, 70, 80, 89, 100, 108, 122, 122, 138, 151, 157, 163, 167, 170, 182, 200, 212, 216, 223, 233, 234, 242, 245, 251, 253, 258, 260, 267, 274, 283, 290, 297, 311, 316, 319, 342, 344, 352, 360, 412, 419], "ζ = 1": [65, 66, 66, 87, 87, 102, 107, 107, 112, 133, 150, 150, 162, 164, 190, 197, 197, 201, 237, 239, 239, 240, 247, 248, 248, 255, 261, 261, 270, 279, 283, 283, 298, 298, 311, 320, 351, 354, 360, 360, 377, 415]}, "(ζ, ζ, 0)": {"ζ = 0": [0, 0, 0, 81, 89, 89, 97, 109, 112, 116, 131, 148, 152, 167, 174, 193, 211, 217, 236, 238, 240, 242, 246, 254, 257, 257, 260, 263, 268, 273, 280, 283, 301, 308, 312, 320, 328, 344, 349, 352, 415, 429], "ζ = 1/4*": [29, 42, 64, 79, 91, 95, 96, 115, 120, 137, 147, 154, 157, 164, 174, 189, 208, 219, 220, 227, 229, 235, 239, 245, 249, 251, 254, 255, 266, 274, 279, 293, 300, 310, 316, 325, 336, 339, 351, 366, 414, 426], "ζ = 1/2": [47, 61, 79, 80, 89, 104, 122, 126, 132, 146, 147, 155, 164, 176, 185, 185, 195, 205, 213, 216, 217, 219, 230, 241, 246, 251, 251, 254, 260, 264, 275, 299, 308, 316, 323, 326, 333, 338, 361, 375, 414, 421]}, "(0, 0, ζ)": {"ζ = 0": [0, 0, 0, 86, 89, 89, 89, 109, 112, 112, 131, 152, 152, 164, 176, 193, 211, 211, 238, 240, 240, 246, 246, 254, 257, 257, 259, 260, 273, 273, 277, 283, 308, 308, 312, 320, 337, 349, 352, 352, 413, 415], "ζ = 1/2*": [44, 44, 72, 82, 82, 88, 112, 132, 134, 134, 145, 162, 162, 168, 172, 184, 184, 199, 215, 218, 218, 228, 249, 249, 258, 263, 263, 264, 274, 279, 279, 282, 316, 316, 318, 325, 335, 354, 354, 363, 387, 421], "ζ = 1": [65, 66, 66, 87, 87, 102, 107, 107, 112, 133, 150, 150, 162, 164, 190, 197, 197, 201, 237, 239, 239, 240, 247, 248, 248, 255, 261, 261, 270, 279, 283, 283, 298, 298, 311, 320, 351, 354, 360, 360, 377, 415]}}, "density_of_states": {"bin_width_cm-1": 25, "percent_of_modes": [0, 1, 5, 6, 7, 5, 9, 7, 9, 11, 11, 6, 7, 7, 4, 1, 4, 0]}, "mean_frequency_cm-1": 222, "mean_frequency_by_element_cm-1": {"Na": 195, "Tl": 118, "F": 253}, "debye_temperature_of_the_mean_frequency_K": 427, "widest_gap_cm-1": 0, "zero_point_energy_meV_per_atom": 41.4, "vibrational_free_energy_meV_per_atom": {"50 K": 41, "100 K": 39, "200 K": 24, "298 K": 1, "600 K": -114, "1000 K": -324}, "vibrational_entropy_J_per_K_mol_atoms": {"50 K": 2.2, "100 K": 7.7, "200 K": 19.0, "298 K": 27.5, "600 K": 43.9, "1000 K": 56.5}, "isochoric_heat_capacity_J_per_K_mol_atoms": {"50 K": 4.6, "100 K": 12.1, "200 K": 19.9, "298 K": 22.4, "600 K": 24.3, "1000 K": 24.7}, "isochoric_specific_heat_at_298_K_J_per_g_K": 0.665, "mean_on_site_force_constant_N_per_m": {"Na": 60, "Tl": 268, "F": 81}, "rms_displacement_along_one_axis_at_298_K_Å": {"Na": 0.136, "Tl": 0.09, "F": 0.118}, "rms_displacement_along_one_axis_at_0_K_Å": {"Na": 0.069, "Tl": 0.032, "F": 0.066}, "rms_displacement_by_axis_at_298_K_Å": {"Na": {"c": 0.127, "perpendicular to c": 0.141}, "Tl": {"c": 0.095, "perpendicular to c": 0.087}, "F": {"c": 0.118, "perpendicular to c": 0.119}}}, "ground_state": {"method": "r²SCAN", "program": "dft", "energy_above_hull_meV_per_atom": 19, "magnetic_order": "none"}, "notes_on_the_results": {"notes": ["For the interpolation, each force constant, apart from the dipoles' part, which is summed by Ewald's method, is shared among its pair's periodic images, with weights that fall as the seventh power of their distance, and the shares are then adjusted to meet Born and Huang's conditions of rotational invariance and zero stress. That leaves the modes at the superlattice's own wavevectors as they were calculated.", "The zone's boundary is listed only where a wave doubles the cell. The softest mode there has 59% of its kinetic energy on Tl, 27% on F and 14% on Na, and moves the atoms mostly along c. Tl moves furthest.", "The spectrum has no gap wider than 6 cm⁻¹.", "The dispersion's lines are in the reciprocal axes of the conventional cell, and run from Γ up to the wave that doubles the primitive cell. A point with * is interpolated, which is least sure for the lowest branches, and can make a real mode imaginary, or an imaginary one real. At ζ = 0 the longitudinal modes have their shift for that direction."]}, "run_times": {"this_property": ["r²SCAN single point, 97 runs: from 10 s (14 atoms, 4×4×4 k-mesh) to 37 s (28 atoms, 32 k-points) on 4 vCPUs, summing to 39 min.", "r²SCAN DFPT permittivity and Born charges with their ground state (14 atoms, 4×4×4 k-mesh, further k-points of its own for the field's response): 10 s on 16 vCPUs (AMD EPYC).", "phonopy, phonon spectrum and thermal properties from given force constants (14 atoms): 4 s on 4 vCPUs (AMD EPYC).", "phonopy, phonon spectrum and thermal properties from given force constants (14 atoms): 24 s on 1 vCPU (Intel Xeon).", "phonopy, phonon density of states from given force constants (14 atoms): 9 s on 1 vCPU (Intel Xeon).", "phonopy, phonon dispersion from given force constants (14 atoms): 1 s on 1 vCPU (Intel Xeon).", "Together these used 2.7 vCPU-hours."]}}